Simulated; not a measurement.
{"material": "amorphous SiO₂/largely crystalline HfO₂ with an oxide layer of 50% Ge and 50% La, at 3.6×10¹⁴ cations/cm²", "family": "thinner and thicker dipole layers between amorphous silica and largely crystalline hafnia", "design": {"dopant": "La", "codopant": "Ge", "share": 50, "cations": 4}, "added_cations_1e14_per_cm2": {"Ge": 1.81, "La": 1.81}, "method": "Learned potentials made this structure. NEP89 quenched the two films, and PET-MAD relaxed them, and then, with every mass set to 25 u, melted the middle of the stack at 5000 K, held it at 3200 K for 4.5 ps, cooled it to 1400 K in 9 ps and then to 100 K, and relaxed it. r²SCAN at 500 eV (PAW, Γ point, dipole correction) then relaxed it for up to 12 steps, towards 0.12 eV/Å. Atoms tagged 0 stayed where the potentials put them, and those tagged 2 moved as one body. The undoped stacks' and crystalline oxides' values were calculated beforehand in the DFT code, with the same PAW files. A threshold shift is the vacuum step of a blank, which is the same stack with a layer of HfO₂, less this stack's. The blank's layer has as many cations as this one. What HSE06 adds to the blank is taken from a blank with eight. No cell was tested for whether bonds still join the silica to the hafnia.", "check_against_measurements": "At this dose the method failed its check. With La, Al and Y, mean shifts from the blank were 0.165 V off, where predicting no shift gives 0.166, though the three came out in the measured order. From the stack with no layer, which wasn't the check's zero, they were 0.05 V off. The measured values were interpolated or scaled from other doses, and the other elements and quantities are unchecked at this one. No measured shift was compared for Ge. Measured with La alone, in other stacks: −55 mV for each 10¹⁴/cm² (Suarez-Segovia et al., IEEE Electron Device Letters), and −0.35 V from a cap of unknown dose (Sato et al., VLSI Symposium 2008).", "limits": "There is no silicon channel, gate metal or fixed charge, and the layer was put at the interface by hand. The potentials have no explicit long-range electrostatics. PET-MAD's energies favour large dipoles more than r²SCAN's do, so it probably exaggerates differences between layers. The slab's free faces can set its gap. The melt's height is fixed by an assumed volume for each oxide, which the added thickness mostly repeats.", "note": "This is one small glass. Its step scatters from glass to glass by 0.6 to 1.2 V, depending on the layer, so only the mean of many is a prediction. A state's shares are as the DFT code divides it among the atoms, and another division would give other shares.", "zero_of_the_shifts": "The blank only adds HfO₂ to HfO₂, which should shift nothing, yet its vacuum step lies 0.21 ± 0.05 V from that of the stack with no layer, for an unknown cause. So the zero of these shifts is unsure by about that much, and those from the blank were mostly more negative than the measured ones.", "threshold_shift_of_all_cells_V": {"mean": -0.225, "standard_error": 0.069, "cells": 127, "mean_from_the_stack_with_no_layer": -0.007}, "r2SCAN": {"vacuum_step_hafnia_less_silica_eV": -1.331, "slab_gap_eV": 3.973, "highest_filled_state_shares": {"O": 0.93, "Si": 0.0, "Hf": 0.06, "Ge": 0.0, "La": 0.0}, "lowest_empty_state_shares": {"O": 0.47, "Si": 0.01, "Hf": 0.38, "Ge": 0.06, "La": 0.07}, "threshold_shift_V": 0.343, "largest_force_left_eV_per_angstrom": 0.063, "dopants": {"Ge": {"effective_coordination_number": 3.96, "oxygen_bond_angstrom": 1.744, "share_of_its_oxygens_on_Si": 0.25, "share_of_its_oxygens_on_Hf": 0.75}, "La": {"effective_coordination_number": 3.27, "oxygen_bond_angstrom": 2.297, "share_of_its_oxygens_on_Si": 0.5, "share_of_its_oxygens_on_Hf": 0.7}}, "Si_O_Si_bridges": 43, "oxygens_on_one_Si": 10, "O_O_bonds": 0}, "structure_from_the_learned_potentials": {"cell_angstrom": [10.5, 10.5, 28.0], "elements": "O O O O O O Si O O O O Si O Si O O O O O O Si Si O O O Si O O Si Si O O Si O O O Si Si O O O Si O Si O Si O O O O O Si Si Si O O Si Si O Si O Si O Si O O O Si O O O Si O O O Hf O O O Hf Hf Hf O O O Hf Hf O O O O O O O O O O O Hf O O Hf O Hf O Hf O O Hf Hf O O Hf O O Hf Hf Hf O O O O O Hf Hf Hf O O O O O O Hf O O O Hf Hf O O Hf Hf O O Ge Ge O O O O O O O La La", "tags": "10001101011011010100010001101011110100110100101110011000110110110010001012112222121121221212222111111221211221212112211222212111121221121112221211111111111", "positions_angstrom": [[8.743, 6.981, 14.125], [0.661, 9.747, 8.338], [6.392, 0.08, 6.073], [7.056, 6.276, 7.963], [8.663, 1.998, 9.646], [6.538, 4.638, 9.993], [3.548, 4.322, 8.585], [2.254, 1.068, 12.36], [1.014, 5.761, 5.715], [2.692, 7.455, 11.232], [6.736, 7.459, 16.35], [2.032, 4.522, 6.014], [5.001, 6.285, 11.579], [5.919, 8.724, 9.755], [0.21, 8.219, 6.22], [7.516, 2.141, 12.105], [8.786, 9.761, 7.063], [3.472, 5.45, 9.699], [6.623, 9.384, 8.488], [3.448, 2.837, 9.232], [7.683, 5.137, 8.894], [7.073, 9.317, 11.656], [4.848, 4.446, 7.616], [6.923, 8.059, 6.138], [3.56, 4.6, 5.362], [10.285, 6.254, 9.736], [4.63, 7.807, 9.442], [0.083, 6.417, 8.127], [1.503, 10.478, 9.527], [8.781, 2.547, 8.088], [7.103, 8.0, 10.658], [1.046, 8.358, 13.118], [1.034, 1.84, 11.603], [9.181, 1.401, 16.87], [0.452, 0.403, 5.96], [0.621, 5.128, 10.551], [10.4, 6.648, 6.517], [6.131, 1.59, 6.641], [0.057, 7.553, 10.679], [7.706, 4.649, 14.802], [1.228, 3.154, 5.565], [1.284, 8.188, 11.519], [7.602, 1.926, 7.2], [0.953, 1.858, 6.526], [1.397, 9.642, 10.874], [5.069, 4.354, 6.009], [8.752, 5.846, 9.865], [5.674, 9.873, 10.918], [10.348, 9.396, 15.31], [2.431, 1.623, 7.136], [10.278, 2.245, 7.58], [0.681, 4.79, 12.159], [8.599, 1.395, 11.19], [3.51, 1.493, 8.328], [5.62, 2.829, 5.689], [5.017, 1.381, 7.794], [1.26, 8.886, 14.638], [6.071, 5.036, 11.538], [8.871, 6.285, 6.03], [3.928, 6.767, 10.482], [1.068, 1.477, 10.009], [7.275, 6.494, 6.372], [5.319, 3.906, 12.431], [8.42, 5.499, 13.555], [2.263, 4.556, 7.626], [8.531, 4.134, 7.956], [10.015, 1.492, 12.006], [10.399, 9.663, 6.893], [6.222, 5.468, 5.617], [3.064, 0.186, 9.137], [7.233, 10.036, 15.497], [7.186, 9.444, 6.952], [7.894, 4.083, 18.634], [4.076, 10.212, 22.625], [4.08, 0.791, 18.786], [2.181, 7.378, 17.732], [9.313, 2.565, 20.624], [7.572, 7.772, 22.58], [7.578, 10.214, 22.628], [5.824, 3.813, 22.208], [6.115, 3.234, 18.574], [7.575, 1.154, 21.103], [9.737, 4.795, 12.918], [0.843, 8.885, 18.037], [4.074, 2.519, 22.575], [0.282, 0.18, 17.252], [4.079, 6.399, 21.102], [9.326, 0.035, 20.814], [6.333, 9.414, 18.262], [4.073, 4.962, 22.633], [8.863, 9.392, 17.543], [2.319, 2.559, 20.623], [0.579, 4.959, 22.638], [9.32, 7.813, 20.622], [5.828, 0.036, 20.811], [5.999, 5.112, 17.493], [0.706, 6.525, 18.948], [2.421, 5.511, 16.971], [2.489, 4.515, 18.742], [7.702, 6.784, 18.908], [1.877, 1.25, 16.795], [5.828, 9.064, 22.2], [5.821, 2.562, 20.62], [5.84, 7.03, 18.162], [7.574, 4.964, 22.637], [9.565, 2.857, 18.441], [4.414, 7.715, 14.483], [0.569, 2.517, 22.578], [9.322, 3.814, 22.212], [9.571, 7.776, 18.559], [5.827, 5.283, 20.818], [6.064, 2.103, 16.885], [7.575, 6.402, 21.108], [3.925, 6.151, 19.012], [8.292, 10.294, 11.24], [2.329, 9.061, 22.2], [0.579, 6.396, 21.105], [7.459, 0.45, 17.307], [6.89, 9.006, 13.217], [2.335, 7.808, 20.616], [7.568, 2.52, 22.58], [4.082, 7.77, 22.573], [9.327, 5.287, 20.825], [5.465, 9.305, 14.611], [4.075, 1.15, 21.1], [8.471, 8.321, 15.53], [4.8, 0.4, 13.576], [0.217, 1.113, 18.967], [3.971, 3.306, 18.148], [0.584, 7.767, 22.572], [7.497, 1.559, 19.0], [2.327, 5.281, 20.815], [9.326, 9.065, 22.205], [9.548, 4.022, 16.789], [9.322, 6.874, 16.773], [0.577, 10.208, 22.631], [8.084, 5.216, 16.787], [3.715, 1.786, 16.816], [3.587, 2.336, 14.836], [2.324, 0.033, 20.812], [0.574, 1.149, 21.105], [2.325, 3.812, 22.208], [4.001, 8.287, 17.871], [5.828, 7.811, 20.616], [3.138, 0.935, 13.814], [4.684, 9.867, 18.025], [0.745, 3.782, 18.821], [2.324, 10.118, 14.643], [4.579, 10.428, 16.325], [7.347, 5.546, 12.37], [1.693, 5.656, 13.049], [1.327, 3.322, 12.1], [1.857, 7.746, 15.669], [6.336, 2.572, 13.836], [3.215, 5.898, 14.554]]}, "structure_after_r2SCAN": {"cell_angstrom": [10.5, 10.5, 28.0], "elements": "O O O O O O Si O O O O Si O Si O O O O O O Si Si O O O Si O O Si Si O O Si O O O Si Si O O O Si O Si O Si O O O O O Si Si Si O O Si Si O Si O Si O Si O O O Si O O O Si O O O Hf O O O Hf Hf Hf O O O Hf Hf O O O O O O O O O O O Hf O O Hf O Hf O Hf O O Hf Hf O O Hf O O Hf Hf Hf O O O O O Hf Hf Hf O O O O O O Hf O O O Hf Hf O O Hf Hf O O Ge Ge O O O O O O O La La", "tags": "10001101011011010100010001101011110100110100101110011000110110110010001012112222121121221212222111111221211221212112211222212111121221121112221211111111111", "positions_angstrom": [[9.025, 6.951, 13.909], [0.661, 9.747, 8.338], [6.392, 0.08, 6.073], [7.056, 6.276, 7.963], [8.715, 1.969, 9.623], [6.527, 4.643, 9.986], [3.548, 4.322, 8.585], [2.414, 1.02, 12.189], [1.014, 5.761, 5.715], [2.813, 7.613, 11.018], [6.82, 7.857, 15.933], [2.032, 4.522, 6.014], [5.029, 6.297, 11.588], [6.086, 8.633, 9.769], [0.21, 8.219, 6.22], [7.616, 2.143, 12.027], [8.786, 9.761, 7.063], [3.503, 5.44, 9.707], [6.623, 9.384, 8.488], [3.448, 2.837, 9.232], [7.683, 5.137, 8.894], [7.326, 9.212, 11.629], [4.848, 4.446, 7.616], [6.923, 8.059, 6.138], [3.56, 4.6, 5.362], [10.324, 6.159, 9.701], [4.837, 7.703, 9.386], [0.083, 6.417, 8.127], [1.496, 10.498, 9.498], [8.781, 2.547, 8.088], [7.369, 7.954, 10.562], [1.225, 8.35, 12.991], [1.16, 1.842, 11.541], [9.489, 1.594, 16.508], [0.452, 0.403, 5.96], [0.708, 4.973, 10.356], [10.4, 6.648, 6.517], [6.131, 1.59, 6.641], [0.141, 7.407, 10.69], [7.929, 4.648, 14.576], [1.228, 3.154, 5.565], [1.361, 8.175, 11.402], [7.602, 1.926, 7.2], [0.953, 1.858, 6.526], [1.271, 9.656, 10.82], [5.069, 4.354, 6.009], [8.79, 5.78, 9.864], [5.854, 9.7, 11.007], [10.55, 9.511, 15.018], [2.431, 1.623, 7.136], [10.278, 2.245, 7.58], [0.84, 4.752, 11.976], [8.723, 1.392, 11.165], [3.51, 1.493, 8.328], [5.62, 2.829, 5.689], [5.017, 1.381, 7.794], [1.48, 8.934, 14.452], [6.134, 5.062, 11.547], [8.871, 6.285, 6.03], [4.02, 6.768, 10.422], [1.094, 1.513, 9.943], [7.275, 6.494, 6.372], [5.432, 4.012, 12.555], [8.608, 5.506, 13.328], [2.263, 4.556, 7.626], [8.531, 4.134, 7.956], [10.138, 1.548, 11.982], [10.399, 9.663, 6.893], [6.222, 5.468, 5.617], [3.064, 0.186, 9.137], [7.502, 10.353, 15.12], [7.186, 9.444, 6.952], [8.202, 4.243, 18.24], [4.353, 10.368, 22.25], [4.365, 0.951, 18.489], [2.461, 7.508, 17.44], [9.59, 2.721, 20.249], [7.85, 7.928, 22.205], [7.856, 10.37, 22.253], [6.101, 3.969, 21.833], [6.407, 3.404, 18.203], [7.852, 1.31, 20.728], [9.876, 4.743, 12.681], [1.134, 9.058, 17.678], [4.351, 2.675, 22.2], [0.571, 0.352, 16.882], [4.356, 6.555, 20.727], [9.603, 0.191, 20.439], [6.663, 9.594, 17.97], [4.35, 5.118, 22.258], [9.145, 9.604, 17.217], [2.596, 2.715, 20.247], [0.856, 5.115, 22.262], [9.598, 7.969, 20.247], [6.105, 0.192, 20.435], [6.307, 5.306, 17.098], [0.943, 6.692, 18.579], [2.702, 5.608, 16.661], [2.777, 4.625, 18.407], [7.958, 6.952, 18.538], [2.122, 1.524, 16.51], [6.105, 9.22, 21.825], [6.098, 2.718, 20.244], [6.104, 7.186, 17.795], [7.851, 5.12, 22.262], [9.879, 3.02, 18.085], [4.534, 7.736, 14.23], [0.846, 2.673, 22.203], [9.6, 3.97, 21.837], [9.838, 7.98, 18.18], [6.104, 5.439, 20.443], [6.336, 2.273, 16.518], [7.853, 6.558, 20.732], [4.214, 6.279, 18.65], [8.473, 10.277, 11.248], [2.606, 9.217, 21.825], [0.856, 6.552, 20.73], [7.779, 0.603, 16.958], [7.261, 8.823, 13.2], [2.612, 7.964, 20.24], [7.845, 2.677, 22.205], [4.36, 7.926, 22.198], [9.604, 5.443, 20.45], [5.685, 9.223, 14.515], [4.352, 1.306, 20.725], [8.678, 8.521, 15.063], [5.021, 0.277, 13.376], [0.499, 1.26, 18.609], [4.284, 3.449, 17.803], [0.861, 7.923, 22.197], [7.765, 1.753, 18.634], [2.604, 5.437, 20.44], [9.604, 9.222, 21.83], [9.955, 4.23, 16.457], [9.471, 7.115, 16.418], [0.854, 10.364, 22.256], [8.444, 5.346, 16.448], [3.987, 1.893, 16.532], [3.896, 2.327, 14.536], [2.601, 0.189, 20.436], [0.852, 1.305, 20.73], [2.602, 3.969, 21.833], [4.279, 8.458, 17.635], [6.105, 7.968, 20.24], [3.4, 0.89, 13.581], [5.01, 10.014, 17.788], [1.01, 3.962, 18.569], [2.513, 10.189, 14.524], [4.841, 10.523, 16.078], [7.456, 5.647, 12.235], [1.831, 5.735, 12.748], [1.534, 3.305, 12.055], [2.063, 7.791, 15.447], [6.521, 2.502, 13.837], [3.44, 5.836, 14.223]]}, "run_times": ["melt and quench of 2 cells with the learned potential PET-MAD, 64 runs (155 atoms): 2,180 to 5,433 s each on 4 vCPUs (AMD EPYC, Intel Xeon).", "r²SCAN relaxation, 128 runs (155 atoms): 104 to 811 s each on 16 vCPUs (AMD EPYC, Intel Xeon).", "HSE06 single point, 4 runs (155 atoms): 494 to 588 s each on 16 vCPUs (AMD EPYC)."]}